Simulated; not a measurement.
{"formula": "Cu2MgSnSe4", "space_group": "I-4", "property": "lattice thermal conductivity", "of": {"temperature_K": 600}, "method": {"name": "the phonons' Boltzmann equation with three-phonon, four-phonon and isotope scattering, and wave-like tunnelling between branches, on forces from r²SCAN", "program": "The DFT code, phono3py 4.13 and FourPhonon 1.3, with our own scripts for the force constants", "known_error": "In our tests near 300 K, some in PBEsol, crystals that were too anharmonic for this method or had imaginary modes came out at 0.3 to 4 times the measured value."}, "notes": ["The crystal is taken as perfectly ordered, and any mixing of its elements on one kind of site, as in a solid solution, would usually lower the conductivity, and greatly if their masses differ widely.", "An element's sites are numbered in the order in which the structure lists them.", "Wavevectors q are in the reciprocal axes of the conventional cell.", "The values leave out spin–orbit coupling.", "The remaining notes are on the crystal's structure and ground state.", "r²SCAN puts Cu's and Ag's filled d levels too high, so such a compound's gap is typically 0.6 to 1.1 eV too narrow, and can close."], "caution": "Some of these results are doubtful; see the notes after them.", "structure": {"cell": {"a": 5.754, "c": 11.597}, "sites": [["Cu", "2a", 0, 0, 0], ["Cu", "2c", 0, 0.5, 0.25], ["Mg", "2b", 0, 0, 0.5], ["Sn", "2d", 0, 0.5, 0.75], ["Se", "8g", 0.2267, 0.25, 0.1239]], "relaxed_in": "r²SCAN", "starting_structure": "a calculated one from the Open Quantum Materials Database"}, "values": {"conductivity_W_per_m_K": null}, "ground_state": {"method": "r²SCAN", "program": "dft", "energy_above_hull_meV_per_atom": 21, "magnetic_order": "none"}, "notes_on_the_results": {"notes": ["The conductivity isn't settled, since in displacements as large as thermal motion's at 600 K the cubic forces are 32.3% of the harmonic ones, and we trust force constants of the lattice at rest only up to 30%. Its phonons' widths are on average 6.4% of their frequencies. The fitted force constants give no imaginary phonon.", "The solution itself came to 2.00 W/(m K), as a mean over directions. That and the figures below may be far off, and count as no values. In our tests, crystals that were too anharmonic mostly came out at 0.4 to 0.9 times their measured conductivities, but CuI at 4 times. The force constants were fitted to the forces in 178 randomly displaced supercells, without the long-range forces of Born charges, for which the crystal's gap in r²SCAN is too narrow.", "By direction, the solution came to 1.96 W/(m K) in the plane of a and b, and 2.09 along c.", "The heat capacity is 1.70 MJ/(m³ K). In displacements as large as classical thermal motion's, the cubic forces are 32% of the harmonic ones. The strongest bonds set that figure, which says little of a loosely held atom. Over all the modes, most of which carry little heat, the phonons' widths are on average 6.4% of their frequencies, and would be 3.2% without four-phonon scattering. Four-phonon collisions make 27% of the scattering of those that carry the heat.", "Half of the heat is carried by phonons below 25 cm⁻¹, and nine tenths below 63, in a spectrum that reaches 294 and whose widest gap runs from 231 to 273. Half is carried by free paths of over 69 nm, in modes that hold 0.33% of the heat capacity. Half is carried by phonons that are faster than 2.2 km/s, and half by those that live longer than 28 ps. These medians follow whichever modes still carry the heat, so more scattering can raise them.", "By frequency, 33% of the heat is carried below 20 cm⁻¹, and from there, in steps of 10 cm⁻¹, the shares are 26, 17, 10, 4, 3 and 3%, with 5% above 80. By branch, counted from the lowest at each wavevector, the first 6 carry 35, 33, 20, 1, 2 and 2%, and the other 18 together 7%.", "These are the 8 modes with the largest shares of the heat on this mesh of 1,210 wavevectors, each with its number of equivalent wavevectors, its frequency, speed and lifetime, and their joint share: branch 2 at q = (1/11, 0, 1/5), ×8, 19 cm⁻¹, 2.4 km/s, 74 ps, 5.2%; branch 3 at q = (1/11, 0, 0), ×4, 20 cm⁻¹, 3.8 km/s, 50 ps, 5.0%; branch 1 at q = (1/11, 0, 0), ×4, 13 cm⁻¹, 2.4 km/s, 130 ps, 4.8%; branch 2 at q = (1/11, 0, 0), ×4, 13 cm⁻¹, 2.4 km/s, 120 ps, 4.6%; branch 3 at q = (1/11, 0, 1/5), ×8, 33 cm⁻¹, 4.0 km/s, 18 ps, 3.5%; branch 1 at q = (1/11, 0, 1/5), ×8, 12 cm⁻¹, 1.6 km/s, 99 ps, 3.2%; branch 3 at q = (0, 0, 1/5), ×2, 22 cm⁻¹, 3.9 km/s, 55 ps, 3.1%; branch 2 at q = (1/11, 1/11, 0), ×4, 18 cm⁻¹, 2.4 km/s, 87 ps, 3.0%. The modes nearest Γ also stand for the longer waves that the mesh misses, so their shares, and those of the lowest frequencies, depend on the mesh. The four-phonon rates are sampled at random, so the lifetime and share of a mode that is scattered mostly that way can be far off.", "It would be 38% higher without four-phonon scattering, the same with one isotope of each element, and the same by relaxation times, which treat every collision as resisting the flow. Tunnelling between modes gives 7% of it, or 0.15 W/(m K), which is left out of the shares of the heat above. Our own correction for the longest sound waves, which phono3py's mesh samples poorly, gives 17% of the conductivity. In grains of 100 nm, whose walls scatter every phonon, it is 1.19 W/(m K), or 60% as much. Of the heat in those grains, tunnelling aside, half is carried below 34 cm⁻¹ and nine tenths below 76, and the lowest three branches carry 80%. Tunnelling isn't calculated again for the mean values without four-phonon scattering, with one isotope of each element and in grains, but is held at 0.15 W/(m K).", "By the fitted force constants, the lowest optical mode at Γ is 59 cm⁻¹, moving the atoms mostly perpendicular to c, with 53% of its kinetic energy on Cu (28% on Cu1 and 25% on Cu2) and 38% on Se; and the lowest mode of the waves that double the cell, at q = (1/2, 1/2, 0), is 43 cm⁻¹, with 45% of its kinetic energy on Se, 42% on Cu (21% on Cu1 and 20% on Cu2) and 12% on Sn.", "At 600 K its phonons are strongly damped. Heat then also shifts their frequencies, which is left out, and can change the value by a third or more.", "A separate calculation of its harmonic spectrum, by frozen waves, found no imaginary mode at its own wavevectors."]}, "run_times": {"this_property": ["Drawing of randomly displaced supercells: 2 s on 4 vCPUs (Intel Xeon).", "r²SCAN single point, 109 runs: from 34 s (24 atoms, 32 k-points) to 7.2 min (40 atoms, 60 k-points) on 4 vCPUs, summing to 2.9 h.", "r²SCAN single point, 48 runs: from 13 s (24 atoms, 40 k-points) to 3.4 min (40 atoms, 60 k-points) on 16 vCPUs, summing to 28 min.", "r²SCAN single point, 25 runs: from 3 s (40 atoms, 3×3×3 k-mesh) to 4 s (40 atoms, 30 k-points) on one H100 GPU, summing to 89 s.", "phono3py and FourPhonon, phonon Boltzmann transport with three-phonon scattering and randomly sampled four-phonon processes, after a fit of force constants to given forces (8 atoms, 1,210 three-phonon q-points): 3.5 min on 16 vCPUs (Intel Xeon).", "Together these used 20 vCPU-hours and 89 s of an H100."]}}